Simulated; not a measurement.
{"formula": "MnSn2I6", "space_group": "P-31m", "property": "lattice thermal conductivity", "of": {"temperature_K": 300}, "method": {"name": "the phonons' Boltzmann equation with three-phonon, four-phonon and isotope scattering but none by spins, and wave-like tunnelling between branches, on forces from r²SCAN+U+rVV10", "program": "The DFT code, phono3py 4.13 and FourPhonon 1.3, with our own scripts for the force constants", "known_error": "In our tests near 300 K, some in PBEsol, crystals that were too anharmonic for this method or had imaginary modes came out at 0.3 to 4 times the measured value."}, "notes": ["The crystal is taken as perfectly ordered, and any mixing of its elements on one kind of site, as in a solid solution, would usually lower the conductivity, and greatly if their masses differ widely.", "Wavevectors q are in the reciprocal axes of the conventional cell.", "The values leave out spin–orbit coupling.", "The remaining notes are on the crystal's structure and ground state.", "In our tests on five chlorides and bromides, the gap in r²SCAN with a U was up to 1.5 eV too narrow.", "With spin–orbit coupling a gap in r²SCAN+U+rVV10 is usually too narrow, so it needn't be nearer the real one than the gap without.", "r²SCAN+U+rVV10 can choose the wrong magnetic order, or give one to a crystal that really has none."], "caution": "Some of these results are doubtful; see the notes after them.", "values": {"conductivity_W_per_m_K": null}, "structure": {"cell": {"a": 7.619, "c": 6.951}, "sites": [["Mn", "1a", 0, 0, 0], ["Sn", "2c", "1/3", "2/3", 0], ["I", "6k", 0.3101, 0, 0.2536]], "relaxed_in": "r²SCAN+U+rVV10 (U = 1.7 eV on Mn)", "starting_structure": "a calculated one from the Alexandria database"}, "ground_state": {"method": "r²SCAN+U+rVV10", "program": "dft", "energy_above_hull_meV_per_atom": 10, "magnetic_order": "antiferromagnetic"}, "notes_on_the_results": {"notes": ["The conductivity isn't settled, since at 300 K the calculated widths of its phonons are on average 9.8% of their frequencies, and we trust this perturbation theory only up to 8%. The fitted force constants give no imaginary phonon.", "The solution itself came to 0.72 W/(m K), as a mean over directions. That and the figures below may be far off, and count as no values. In our tests, crystals that were too anharmonic mostly came out at 0.4 to 0.9 times their measured conductivities, but CuI at 4 times. The force constants were fitted to the forces in 52 randomly displaced supercells, with Born charges found by perturbation theory with PBEsol+U, on the crystal as relaxed in that, with a U of 3.9 eV on Mn.", "By direction, the solution came to 0.89 W/(m K) in the plane of a and b, and 0.39 along c. Across weak bonds the value is the least sure: in three layered crystals, other random supercells moved it by 11 to 24%, and the ratio of the best direction to the worst by up to 37%.", "The forces are those of the antiferromagnetic state that was calculated, at 0 K. Its spins then have less symmetry than the crystal, so the fit averages the force constants over their domains, and misses the harmonic forces by 1.7%. Heat that the spins carry is left out, and so is their scattering of phonons. That scattering would lower the lattice's part, above all where the spins are disordered. In our test at 300 K, MnF₂, MnO and MnTe, and NiO and Fe₂O₃ with a U, came out at 0.7 to 1.4 times their measured conductivities, but Cr₂O₃ at 3.4 times.", "The heat capacity is 1.05 MJ/(m³ K). In displacements as large as classical thermal motion's, the cubic forces are 26% of the harmonic ones. The strongest bonds set that figure, which says little of a loosely held atom. Over all the modes, most of which carry little heat, the phonons' widths are on average 9.8% of their frequencies. Four-phonon collisions make 15% of the scattering of those that carry the heat.", "Half of the heat is carried by phonons below 23 cm⁻¹, and nine tenths below 58, in a spectrum that reaches 166. Half is carried by free paths of over 13 nm, in modes that hold 1.8% of the heat capacity. Half is carried by phonons that are faster than 1.3 km/s, and half by those that live longer than 8.9 ps. These medians follow whichever modes still carry the heat, so more scattering can raise them. Those figures are of the mean over directions. In the worst one, half of the heat is carried by modes that hold 0.41% of the heat capacity, and the carriers' velocities have a median component that way of 0.97 km/s, and their lifetimes a median of 15 ps. In the best, those are 1.3%, 1.1 km/s and 7.1 ps.", "By frequency, in steps of 20 cm⁻¹ from zero, the shares of the heat are 41, 37, 12, 3, 2 and 3%, with 2% above 120. By branch, counted from the lowest at each wavevector, the first 6 carry 23, 21, 14, 21, 3 and 4%, and the other 21 together 14%.", "These are the 8 modes with the largest shares of the heat on this mesh of 1,331 wavevectors, each with its number of equivalent wavevectors, its frequency, speed and lifetime, and their joint share: branch 1 at q = (1/11, 0, 1/11), ×12, 8 cm⁻¹, 1.6 km/s, 53 ps, 3.8%; branch 3 at q = (1/11, 0, 0), ×6, 12 cm⁻¹, 2.6 km/s, 28 ps, 3.1%; branch 2 at q = (1/11, 0, 1/11), ×12, 8 cm⁻¹, 1.4 km/s, 57 ps, 3.1%; branch 3 at q = (1/11, 0, 1/11), ×12, 14 cm⁻¹, 2.3 km/s, 19 ps, 2.9%; branch 2 at q = (1/11, 0, 0), ×6, 7 cm⁻¹, 1.6 km/s, 56 ps, 2.2%; branch 3 at q = (0, 0, 1/11), ×2, 9 cm⁻¹, 2.0 km/s, 87 ps, 1.9%; branch 4 at q = (2/11, 0, 1/11), ×12, 24 cm⁻¹, 2.3 km/s, 11 ps, 1.3%; branch 1 at q = (1/11, 0, 2/11), ×12, 10 cm⁻¹, 1.3 km/s, 31 ps, 1.2%. The modes nearest Γ also stand for the longer waves that the mesh misses, so their shares, and those of the lowest frequencies, depend on the mesh. The four-phonon rates are sampled at random, so the lifetime and share of a mode that is scattered mostly that way can be far off.", "It would be 17% higher without four-phonon scattering, the same with one isotope of each element, and 1% lower by relaxation times, which treat every collision as resisting the flow. Tunnelling between modes gives 18% of it, or 0.13 W/(m K), which is left out of the shares of the heat above. Our own correction for the longest sound waves, which phono3py's mesh samples poorly, gives 7% of the conductivity. In grains of 100 nm, whose walls scatter every phonon, it is 0.61 W/(m K), or 85% as much. That includes 0.13 W/(m K) of tunnelling, which was calculated again with the walls' scattering added to the modes' widths. Of the heat in those grains, tunnelling aside, half is carried below 25 cm⁻¹ and nine tenths below 66, and the lowest three branches carry 53%. With tunnelling, the conductivity within such a grain is 0.77 W/(m K) along a, 0.77 along b and 0.31 along c. Tunnelling isn't calculated again for the mean values without four-phonon scattering and with one isotope of each element, but is held at 0.13 W/(m K).", "By the fitted force constants, the lowest optical mode at Γ is 10 cm⁻¹, moving the atoms mostly perpendicular to c, with 90% of its kinetic energy on I and 10% on Sn; and the lowest mode of the waves that double the cell, at A, is 16 cm⁻¹, moving the atoms mostly perpendicular to c, with 68% of its kinetic energy on I and 26% on Sn. Under 40 cm⁻¹ the fit can be off by tens of cm⁻¹, and can hide a weak instability. A mode can be low because its atoms are heavy, so these shares needn't show which atom is held most loosely.", "At 300 K its phonons are strongly damped. Heat then also shifts their frequencies, which is left out, and can change the value by a third or more.", "A separate calculation of its harmonic spectrum, by frozen waves, found no imaginary mode at its own wavevectors.", "The remaining notes are on the crystal's structure and ground state.", "The ground state's band edges weren't searched for again with spin–orbit coupling, so its gap with that may be too wide."]}, "run_times": {"this_property": ["Drawing of randomly displaced supercells: 1 s on 4 vCPUs (AMD EPYC).", "r²SCAN+U+rVV10 single point, 56 runs (spin-polarised): from 15 s (54 atoms, 2 k-points) to 2.6 min (90 atoms, 4 k-points) on 16 vCPUs, summing to 61 min.", "PBEsol+U single point (18 atoms, 18 k-points, spin-polarised): 22 s on 4 vCPUs (Intel Xeon).", "PBEsol+U relaxation, 2 runs (18 atoms, spin-polarised): 16 s (18 k-points, 7 steps) and 29 s (72 k-points, 2 steps) on 16 vCPUs.", "PBEsol+U single point with band energies, 3 runs (18 atoms, 72 k-points, spin-polarised): from 36 s (bands at 34 k-points) to 99 s (bands at 58 k-points) on 16 vCPUs (Intel Xeon), summing to 3.3 min.", "PBEsol+U DFPT permittivity and Born charges with their ground state (18 atoms, 24 k-points, further k-points of its own for the field's response, spin-polarised): 3.4 min on 16 vCPUs (Intel Xeon).", "phono3py and FourPhonon, phonon Boltzmann transport with three-phonon scattering and randomly sampled four-phonon processes, after a fit of force constants to given forces (9 atoms, 1,331 three-phonon q-points): 6.3 min on 16 vCPUs (AMD EPYC).", "Together these used 20 vCPU-hours."]}}